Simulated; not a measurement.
{"formula": "MgAl10O16", "space_group": "R3m", "property": "large polarons", "method": {"name": "r²SCAN, by Fröhlich's model and Feynman's solution of it, from the band masses, the Born charges and the vibrations at Γ", "program": "dft", "known_error": "In our tests on six simple semiconductors and halides, the electrons' coupling lay within 20% of the value that follows from measurements in five (listed by Devreese, arXiv:cond-mat/0004497) and was half of it in CuCl (whose measured phonon we took from memory), and holes, edges of d or f bands and compounds of Pb, Bi or Po weren't tested."}, "notes": ["Masses are in electron masses, at the polar phonons' energy from each band edge, and α is the Fröhlich coupling. The model leaves out short-range forces, which can trap a carrier whatever its α.", "The remaining notes are on the crystal's structure and ground state.", "The gap in r²SCAN is typically 20 to 30% too narrow, by our tests."], "values": {"electron_frohlich_coupling": 1.65, "electron_polaron_binding_meV": 169, "electron_polaron_mass_m_e": 0.57, "hole_frohlich_coupling": 5.98, "hole_polaron_binding_meV": null, "hole_polaron_mass_m_e": null, "mean_longitudinal_polar_phonon_meV": 100}, "structure": {"cell": {"a": 5.659, "c": 27.115}, "sites": [["Mg", "3a", 0, 0, 0.0002], ["Al", "3a", 0, 0, 0.1186], ["Al", "3a", 0, 0, 0.3121], ["Al", "3a", 0, 0, 0.5], ["Al", "3a", 0, 0, 0.6207], ["Al", "9b", 0.1613, 0.8387, 0.8894], ["Al", "9b", 0.168, 0.832, 0.3964], ["O", "3a", 0, 0, 0.1873], ["O", "3a", 0, 0, 0.4343], ["O", "3a", 0, 0, 0.6873], ["O", "3a", 0, 0, 0.9275], ["O", "9b", 0.1542, 0.8458, 0.2675], ["O", "9b", 0.1654, 0.8346, 0.7625], ["O", "9b", 0.1659, 0.8341, 0.5236], ["O", "9b", 0.1871, 0.8129, 0.0214]], "relaxed_in": "r²SCAN", "starting_structure": "a calculated one from the Materials Project"}, "ground_state": {"method": "r²SCAN", "program": "dft", "energy_above_hull_meV_per_atom": 30, "magnetic_order": "none"}, "notes_on_the_results": {"notes": ["ε∞ is 2.96 and ε₀ is 8.36, and 1/ε∞ − 1/ε₀, as a mean over directions, is 0.219. The longitudinal polar modes that screen most lie between 72 and 115 meV.", "Electrons: the conductivity mass is 0.42, and α uses ⟨√m⟩² = 0.41. Summed over the polar modes, α is 1.65, and with a mean phonon of 100 meV the length √(ħ/2mω) is 9.6 Å. The polaron is bound by 169 meV, and its mass is 0.57.", "Holes: the conductivity mass is 7.8, and α uses ⟨√m⟩² = 5.4. Summed over the polar modes, α is 5.98, and with a mean phonon of 100 meV the length √(ħ/2mω) is 2.7 Å. The polaron is bound by 669 meV, and its mass is 57. By direction and band, the masses run from about 2.6 to 10 or more, so one mass stands for them only roughly. The polaron's binding and mass count as no value, since so strongly coupled a carrier may well trap itself and hop, which a large polaron's model doesn't describe. Many carriers would lie further from the edge than the band was followed, so the conductivity mass and the polaron's mass are rough.", "Each band within 0.12 eV of an edge is calculated out to 0.4 Å⁻¹ from it, and interpolated smoothly between the calculated directions. The conductivity mass is from the carriers' mean squared speed in those bands, by Boltzmann's weights. Their kT is set to two fifths of the phonons' energy, so that a parabolic band's current would be carried at that energy.", "For the coupling and the range of masses, a band is taken as a parabola in each direction, which understates α and the polaron's mass where it flattens further out. Where it doesn't reach the phonons' energy, the parabola is fitted where it comes nearest to that, and is rough. In the coupling, a split-off band counts by its Boltzmann factor at 300 K, or is left out if it's over 0.04 eV away and flat in some direction. A polaron's mass is the conductivity mass times the factor that Feynman's whole solution gives for the ellipsoid that best fits its band."]}, "run_times": {"this_property": ["r²SCAN DFPT Γ-point phonons, permittivity and Born charges with their ground state (27 atoms, 32 k-points, 32-point k-mesh for the density and further k-points of its own for the field's response): 24 s on 16 vCPUs (AMD EPYC).", "r²SCAN single point with band energies, 2 runs (27 atoms, 32 k-points): 11 s (bands at 56 k-points) and 11 s (bands at 98 k-points) on 16 vCPUs (AMD EPYC).", "Together these used 12 vCPU-minutes."]}}